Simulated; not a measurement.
{"formula": "CsAs4F13", "space_group": "I-4", "property": "piezoelectric response", "method": {"name": "r²SCAN, from the Berry phases and stresses of strained cells, the Born charges and the vibrations at Γ, at 0 K", "program": "dft", "known_error": "In our tests of r²SCAN on three crystals like wurtzite, d₃₃ was 2 to 20% from the measured one, and a soft crystal's coefficients, or those whose electrons' and atoms' parts largely cancel, can be much further off."}, "notes": ["The coefficients are the independent ones of one domain, in Voigt's notation, with x along a and y in the plane of a and b. e is for a held strain, and d for a free crystal. Both change sign in the inverted crystal.", "The remaining notes are on the crystal's structure and ground state.", "The gap of a halide in r²SCAN is typically 25 to 35% too narrow, by our tests."], "caution": "Some of these results are doubtful; see the notes after them.", "structure": {"cell": {"a": 9.503, "c": 6.759}, "sites": [["Cs", "2a", 0, 0, 0], ["As", "8g", 0.0137, 0.3055, 0.4844], ["F", "2c", 0, 0.5, 0.25], ["F", "8g", 0.0764, 0.1658, 0.6367], ["F", "8g", 0.0835, 0.6463, 0.9237], ["F", "8g", 0.1141, 0.2409, 0.2885]], "relaxed_in": "r²SCAN", "starting_structure": "a measured one from the Crystallography Open Database"}, "values": {"largest_longitudinal_e_C_per_m2": 0.48, "largest_longitudinal_d_pC_per_N": null, "largest_shear_d_pC_per_N": null, "size_of_hydrostatic_d_pC_per_N": 0.0, "largest_longitudinal_g_mV_m_per_N": 373, "largest_thickness_coupling_k2_percent": 9.6, "largest_shear_thickness_coupling_k2_percent": 25.1, "largest_clamped_film_e31f_C_per_m2": 0.63, "largest_harvesting_figure_GPa": 3.7, "e_C_per_m2": {"e14": -0.1, "e15": -0.34, "e31": -0.47, "e36": -0.3}, "d_pC_per_N": null, "elastic_constants_GPa": {"C11": 21.4, "C12": 9.7, "C13": 12.8, "C33": 30.6, "C44": 8.3, "C66": 5.4, "C16": -1.9}}, "ground_state": {"method": "r²SCAN", "program": "dft", "energy_above_hull_meV_per_atom": 0, "magnetic_order": "none"}, "notes_on_the_results": {"notes": ["Strain coefficients, for a free crystal, as calculated but too unsure to count: d₁₄ = −12.4, d₁₅ = −40.3, d₃₁ = −55.8 and d₃₆ = −94.3 pC/N.", "The longitudinal e is largest in size along (x, y, z) = (−0.17, 0.80, 0.58), at +0.48 C/m². Of that, +0.03 comes from the electrons with the atoms held, and +0.45 from the atoms' shifts.", "A plate's most nearly longitudinal thickness vibration has a coupling k² of up to 9.6%, with the plate's normal along (x, y, z) = (−0.20, 0.86, 0.47). Along it, the static permittivity with the cell held is 9.2, and the stiffness against stretching is 24 GPa. A shear thickness vibration's k² is up to 25.1%, with the normal along (x, y, z) = (0.36, 0.79, 0.49). Its motion is along (x, y, z) = (0.95, −0.29, −0.10), with an e of 0.37 C/m² in size and a stiffness at zero field of 4.9 GPa. The static permittivity along that normal is 9.3.", "In a film that its substrate holds in the plane, the transverse coefficient e₃₁,f, which is the charge on its faces for a stretch in the plane, is up to 0.63 C/m² in size, with the film's normal along (x, y, z) = (−0.12, 0.68, 0.73). With that normal, e₃₁,f is −0.63 C/m² for a stretch along (x, y, z) = (0.93, 0.33, −0.15), against −0.10 for one across that. Of the −0.63, −0.04 comes from the electrons with the atoms held, and −0.59 from the atoms' shifts. The harvesting figure e₃₁,f²/ε is up to 3.7 GPa, with the normal along (x, y, z) = (−0.15, 0.75, 0.64), where e₃₁,f is 0.62 C/m² in size and the film's relative permittivity is 11.7.", "The strain coefficients d are too unsure to count one by one, since together they would change by more than a quarter with C₁₁, C₂₂, … C₆₆ each 1 GPa stiffer and the vibrations stiffer by their likely error. Most of that change comes from the vibrations, the lowest of which is at 42 cm⁻¹. So stiffened, the largest longitudinal d would be 29.9 pC/N and the largest shear coefficient would be 94.4 pC/N. A plate's largest voltage coefficient g is less sensitive, and is 373 mV m/N in size, with the field along (x, y, z) = (−0.24, 0.85, 0.47). The crystal isn't polar, so an equal pressure on all sides gives no polarisation.", "Those oversensitive figures came out as follows: the largest longitudinal d 43.5 pC/N and the largest shear coefficient 146.2 pC/N."]}, "run_times": {"this_property": ["r²SCAN DFPT Γ-point phonons, permittivity and Born charges with their ground state (18 atoms, 32 k-points, further k-points of its own for the field's response): 37 s on 16 vCPUs (AMD EPYC).", "r²SCAN single point with Berry-phase polarisation, 3 runs (18 atoms, 4×4×4 k-mesh): 13 to 29 s each on 4 vCPUs (AMD EPYC), summing to 64 s.", "r²SCAN single point with Berry-phase polarisation, 2 runs (18 atoms, 4×4×4 k-mesh): 13 to 14 s each on 16 vCPUs (AMD EPYC).", "Together these used 21 vCPU-minutes."]}}